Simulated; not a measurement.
{"title": "A matched pair for the selective deposition of Mo: MoO₂Cl₂, with Si(nPr)(OMe)₃ as the inhibitor, on H-terminated Si and on HfO₂", "precursor": "MoO₂Cl₂ [dichlorodioxomolybdenum]", "inhibitor": "Si(nPr)(OMe)₃ [trimethoxy(propyl)silane]", "co-reactant": "H₂ [hydrogen]", "series": ["Selective deposition: MoO₂Cl₂ [dichlorodioxomolybdenum], after Si(nPr)(OMe)₃ [trimethoxy(propyl)silane], on two surfaces. The first is each member in turn, and the second is amorphous HfO₂ with 6.7 OH per nm²", "Selective deposition: MoO₂Cl₂ [dichlorodioxomolybdenum], after each inhibitor, on two surfaces. The first is Si(100)-(2×1), with one H on each dimer atom, and the second is amorphous HfO₂ with 6.7 OH per nm²"], "method": "Plane-wave PAW DFT, on periodic slabs. Learned potentials quenched any glass and proposed the poses and paths, and r²SCAN+rVV10 refined the lowest, so it gives the structures, bond lengths and charges. The other functionals' energies are single points on those structures, with hybrids only where the slab has a gap. A lower pose or path may exist, and only a few sorts of first reaction were searched. On a layer those were up to three sorts at what is left of the surface, and one attack on the inhibitor.", "known_errors": "Such calculations failed our test of whether they predict a measured selectivity. A kinetic rule, which we fixed beforehand, turned their energies into a call of growth on one surface, on the other, or with no selectivity. It was right for 22 of 50 published cases (44%), where always saying “no selectivity” is right for 25. Of the 25 selective cases it got 6 and had 3 backwards, and it called 9 of the other 25 selective. Where all the functionals agreed it was right for 19 of 38. On 24 further cases it got 11, as does that same guess. This tests the slabs, the energies and that rule together, and says nothing of any one energy's accuracy. The simpler comparisons of rates that are given here weren't tested themselves, and neither they nor the methods' agreement should be read as a forecast of whether or where a film grows. Each surface is one small, ideal patch, which is taken to stay as it is. A rate is that of the most reactive site that was found, however scarce, so a face with few such sites can seem as reactive as one with many. Steps, grain boundaries, dirt, later reactions, the precursor's decomposition in the gas and the growth of nuclei are left out, so a ratio of first steps' rates isn't a film's selectivity. This method's transition states missed our check against measurements: r²SCAN+rVV10 put 18 of 19, mostly of small molecules on silicon and metals, lower against the gas than experiments do, and was off by 0.38 eV on average (76% of their mean size, or 3.7 decades in a rate at 250 °C), and rev-vdW-DF2 by 0.30 eV (59%). A second check judged r²SCAN+rVV10's mean errors by pass marks that we fixed beforehand. Its measurements are mostly of small molecules, and its desorptions mostly of weakly bound ones, near 200 K. The 55 free-energy barriers to desorption from metals were 22% off, mostly too high, which passes, but is no better than guessing one value for all (rev-vdW-DF2 was 30% off, mostly too low, and misses). Without Au and Ag r²SCAN+rVV10's error is 32%, which would miss. The 31 on bare oxides and graphite were 18% off, which passes (rev-vdW-DF2 was 29% off, and misses). The 20 prefactors of desorption were 1.5 decades off, mostly too high, which only just passes, but is no better than guessing one value for all. The 16 free-energy barriers to a first reaction on metals were 26% off, mostly too low, which misses (rev-vdW-DF2 was 26% off, mostly too low, and misses). The 14 free-energy barriers to a layer's decomposition on metals were 51% off, mostly too high, which misses, and is no better than guessing one value for all (rev-vdW-DF2 was 50% off, and misses). The worst was four times too high, in a perfect layer that left its fragments no free site, and 3 more layers gave no value. The 10 chances that a precursor reacts at a collision were 4.2 decades off, too high in 8, which misses, and is no better than guessing one value for all (rev-vdW-DF2 was 4.0 decades off, too high in 8, and misses). About half of those references are our estimates from the dose that saturates a face, whereas the calculation is for its best site. The 12 chances that H₂ or CH₄ reacts at a collision with a metal were 1.6 decades off, too high in 12, which passes (rev-vdW-DF2 was 1.0 decades off, too high in 10, and passes). The 43 full layers' densities were 27% off, which misses. On metals the outcome was right for 42 of 43 molecules that react on heating, and 18 of 27 that leave whole, which misses. Another 5 of its slowest cases hadn't ended. No rate was checked for a precursor of Mo, Ru or Hf, on a native oxide, or for any precursor on a layer. Our H-terminated Si(100) is taken to keep all its H, but a dimer's loss of H₂ costs only 2.2 eV on average in r²SCAN+rVV10. So a hot face has some bare dimers, whose reactions are left out, and can outweigh those that are given.", "definitions": "Energies are electronic ones, in eV, with no zero-point term. A binding energy, a top and a reaction energy count from the surface and the molecule apart, and are negative where they lie lower. A reaction's top is its highest saddle, or what stands in for one, and its products may lie higher still. Its barrier is that top above the whole molecule's bound state, as it's given. No barrier was searched between that state and the gas or a path's start, so the desorption barrier is taken as the binding's size. A reaction's values are those of the site where its path was followed, and its product may lie lower at another. A table of the fastest reaction's rates takes each method's own fastest at each temperature. But on a layer each reaction's way in from the gas was followed too, and gives the top where it's the harder step. A layer's loss counts from the intact layer, with any co-reactant apart. It's that of one of the better-held molecules, so a weaker one may go sooner, and the last ones later. A method that has no value for it is given r²SCAN+rVV10's in the fates. Those and the uptakes are a freshly dosed layer's, before any co-reactant. A star marks what is bound to the surface, and ·H a molecule or ligand that has taken up a hydrogen.", "rates": {"about": "Rates are by transition-state theory, from each named method's energies on r²SCAN+rVV10's structures, with a value for each temperature. The spread is the range of the methods' logarithms. rev-vdW-DF2 and optB88-vdW are close kin, so their agreement shows little. Gases are ideal, with their translation, rigid rotation, symmetry number and spin. Calculated vibrations are r²SCAN+rVV10's harmonic ones, of the whole molecule and of the surface's light atoms that it engages. A small imaginary one counts as real, and any under 50 cm⁻¹ is raised to that. Vibrations from the clean face are r²SCAN+rVV10's harmonic ones for the same sort of state without the inhibitor, so they leave out any entropy that crowding takes. Estimated vibrations come from a rule of ours, which turns a gas's rigid motions into soft vibrations and is fitted to calculated ones, so their prefactors are only typical ones. On 919 calculated states, most of them outside that fit, it misses the free energy's thermal part by 12% on average (about 13-fold in a rate at 280 °C), and by far more with bulky ligands, so it's shifted to match a like calculated state where there is one. Every site is taken to cover 0.2 nm², to match the calculated one, to ignore its neighbours and to trap each molecule that strikes it while it's empty. Desorption follows from that by detailed balance. “At once” marks a constant over kT/h, about 10¹³ s⁻¹, where this theory fails and no spread is given. A reaction's rate is how fast an unreacted site is converted for good, if that were its only reaction. A product can fall back until its by-product leaves, or until a further step uses it up, which is assumed to take a second. Only the time that a site spends unreacted is counted, unless a reaction's note says otherwise, so a rate can exceed that step's. A layer's group that leaves as a molecule counts as lost only once it's in the gas. The rate includes the wait for a molecule, so it can't exceed the collisions, and methods that all reach that limit may still differ on the barrier. Tunnelling, other conformers and a weakly bound molecule's free gliding are left out, so the spread isn't the whole error. These are single steps on an ideal face, and not rates of growth.", "celsius": [250, 400, 550], "pressures_Pa": {"precursor": 10, "inhibitor": 100, "co-reactant": 100}}, "surfaces": {"H-terminated Si": {"is": "Si(100)-(2×1), with one H on each dimer atom", "note": "This is the flat monohydride, whereas a wafer that was last cleaned in HF is rougher and richer in H.", "slab's_band_edges_from_the_vacuum_eV": {"r²SCAN+rVV10": {"highest_filled": -5.24, "lowest_empty": -3.56}, "HSE06-D3(BJ)": {"highest_filled": -5.49, "lowest_empty": -3.37}}}, "HfO₂": {"is": "amorphous HfO₂ with 6.7 OH per nm²", "note": "This is one patch of 1.2 nm² of one glass, whose sites differ from each other and from other patches'.", "slab's_band_edges_from_the_vacuum_eV": {"r²SCAN+rVV10": {"highest_filled": -5.69, "lowest_empty": -1.4}, "HSE06-D3(BJ)": {"highest_filled": -6.39, "lowest_empty": -1.07}}}}, "precursor_on_the_clean_surfaces": {"H-terminated Si": {"doubts": ["Some of these results are doubtful; see the notes after them."], "whole_molecule": {"held_by": "no bond or hydrogen bond, going by distances", "shortest_distances_Å": {"its Mo to the face's H": 2.64}, "binding_energy_eV": {"r²SCAN+rVV10": -0.44, "rev-vdW-DF2": -0.38, "optB88-vdW": -0.53, "HSE06-D3(BJ)": -0.64, "spread": "0.26 eV (59%)"}, "vibrations": "calculated", "desorption": {"log10_rate_constant_per_second": {"r²SCAN+rVV10": ["at once", "at once", "at once"], "rev-vdW-DF2": ["at once", "at once", "at once"], "optB88-vdW": [12.5, "at once", "at once"], "HSE06-D3(BJ)": [11.4, 12.5, 13.2]}}}, "fastest_reaction_by_r²SCAN+rVV10_at_400_C": {"equation": "Si–H* + MoO₂Cl₂ → Si–MoO₂Cl* + HCl, with one of its O inserted into a bond of the face", "doubts": ["Some of these results are doubtful; see the notes after them."], "sort": "exchange of its Cl with the face's Si–H", "lengths_at_its_top_Å": {"Si–H, parting": 1.5, "H–Cl, forming": 3.21, "Mo–Si, forming": 3.9}, "reaction_energy_with_the_by_product_in_the_gas_eV": {"r²SCAN+rVV10": 0.76, "rev-vdW-DF2": 0.9, "optB88-vdW": 0.81, "HSE06-D3(BJ)": 0.13, "spread": "0.77 eV (101%)"}, "desorption_barrier_of_the_by_product_eV": {"r²SCAN+rVV10": 0.55, "rev-vdW-DF2": 0.45, "optB88-vdW": 0.49, "HSE06-D3(BJ)": 0.54, "spread": "0.10 eV (18%)"}, "vibrations": "calculated and estimated", "log10_prefactor_per_second_at_400_C": 12.9, "notes_on_the_results": {"doubts": ["The total spin changes on its way, and that crossing wasn't calculated.", "Its saddle is very loose, or another motion's."]}}, "other_reactions": [{"equation": "Si–H* + MoO₂Cl₂ → Si–(MoO₂Cl₂·H)*", "r²SCAN+rVV10": {"reaction_energy_eV": -0.62}, "notes_on_the_results": {"doubts": ["At 400 °C its product mostly falls back."]}}, {"equation": "Si–H* + MoO₂Cl₂ → Si–Cl* + MoHO₂Cl", "r²SCAN+rVV10": {"reaction_energy_with_the_by_product_in_the_gas_eV": 0.55}}, {"equation": "MoO₂Cl₂ → MoOCl₂* + O*", "doubts": ["Some of these results are doubtful; see the notes after them."], "r²SCAN+rVV10": {"reaction_energy_eV": -1.03}, "notes_on_the_results": {"doubts": ["The total spin changes on its way, and that crossing wasn't calculated.", "Its reaction energy is that of a lower form of the product, to which no way was calculated."]}}, {"equation": "MoO₂Cl₂ → MoO₂Cl* + Cl*, opening one of the face's Si–Si bonds", "doubts": ["Some of these results are doubtful; see the notes after them."], "r²SCAN+rVV10": {"reaction_energy_eV": 0.0}, "notes_on_the_results": {"doubts": ["At 400 °C its product mostly falls back.", "Another proposed path, which might be lower, came to nothing in DFT.", "The total spin changes on its way, and that crossing wasn't calculated."]}}], "notes_on_the_results": {"doubts": ["The search for poses also met a reacted state (MoO₂Cl₂ → MoOCl₂(H)* + O*, with what it took from the face in brackets) at about -1.4 eV in r²SCAN+rVV10, below the bound molecule and every product on the surface that is given. No path to it is given, so the molecule may be held more firmly than these values and rates suggest."]}}, "HfO₂": {"doubts": ["Some of these results are doubtful; see the notes after them."], "whole_molecule": {"held_by": "2 bonds between its Mo and the face's O, 1 bond between its O and the face's Hf, 1 hydrogen bond between its Cl and the face's H and 1 hydrogen bond between its O and the face's H", "shortest_distances_Å": {"its Mo to the face's O": 2.07, "its O to the face's Hf": 2.21, "its Cl to the face's H": 2.14}, "its_most_stretched_bond": "Mo–Cl, by 9%", "bader_charge_of_the_bound_molecule_e": -0.22, "binding_energy_eV": {"r²SCAN+rVV10": -1.92, "rev-vdW-DF2": -1.5, "optB88-vdW": -1.7, "HSE06-D3(BJ)": -1.88, "ωB97M-V": -1.86, "spread": "0.42 eV (22%)"}, "vibrations": "calculated", "desorption": {"log10_prefactor_per_second_at_400_C": 18.1, "log10_rate_constant_per_second": {"r²SCAN+rVV10": [0.8, 4.7, 7.1], "rev-vdW-DF2": [4.8, 7.8, 9.7], "optB88-vdW": [3.0, 6.4, 8.5], "HSE06-D3(BJ)": [1.3, 5.0, 7.4], "ωB97M-V": [1.4, 5.1, 7.5], "spread": [4.0, 3.1, 2.6]}}}, "fastest_reaction_by_r²SCAN+rVV10_at_400_C": {"equation": "O–H* + MoO₂Cl₂ → O–MoO₂Cl* + HCl", "doubts": ["Some of these results are doubtful; see the notes after them."], "sort": "exchange of its Cl with the face's O–H", "lengths_at_its_top_Å": {"O–H, parting": 1.37, "H–Cl, forming": 1.44, "Mo–O, forming": 1.89}, "reaction_energy_with_the_by_product_in_the_gas_eV": {"r²SCAN+rVV10": -1.02, "rev-vdW-DF2": -0.77, "optB88-vdW": -0.89, "HSE06-D3(BJ)": -1.1, "ωB97M-V": -1.01, "spread": "0.33 eV (32%)"}, "the_same_with_the_product_settled_to_a_lower_form_which_the_rates_do_not_use_eV": {"r²SCAN+rVV10": -1.22, "rev-vdW-DF2": -0.93, "optB88-vdW": -1.05, "HSE06-D3(BJ)": -1.31, "ωB97M-V": -1.21, "spread": "0.38 eV (31%)"}, "desorption_barrier_of_the_by_product_eV": {"r²SCAN+rVV10": 0.36, "rev-vdW-DF2": 0.33, "optB88-vdW": 0.36, "HSE06-D3(BJ)": 0.38, "ωB97M-V": 0.28, "spread": "0.10 eV (28%)"}, "vibrations": "calculated", "log10_prefactor_per_second_at_400_C": 12.4, "notes_on_the_results": {"doubts": ["An approximate top stands in for its transition state, so its rate is rough.", "Its top is a saddle that a separate search of ours found, and wasn't converged again here."]}}, "other_reactions": [{"equation": "MoO₂Cl₂ → MoO₂Cl* + Cl*", "doubts": ["Some of these results are doubtful; see the notes after them."], "r²SCAN+rVV10": {"reaction_energy_eV": -1.87}, "notes_on_the_results": {"doubts": ["At 400 °C its product mostly falls back.", "One of its bonds parts where no saddle was located, so its saddle is that of another stage.", "Its saddle is very loose, or another motion's."]}}, {"equation": "O–H* + MoO₂Cl₂ → O–MoOCl₂(OH)*", "doubts": ["Some of these results are doubtful; see the notes after them."], "r²SCAN+rVV10": {"reaction_energy_eV": -1.96}, "notes_on_the_results": {"doubts": ["At 400 °C its product mostly falls back.", "Its reaction energy is that of a lower form of the product, to which no way was calculated."]}}], "notes_on_the_results": {"doubts": ["D3's coefficients for Mo switch near these structures, by a step of about 0.09 eV for each such atom, so HSE06-D3(BJ)'s values are less sure."]}}}, "inhibitor_on_the_clean_surfaces": {"H-terminated Si": {"whole_molecule": {"held_by": "no bond or hydrogen bond, going by distances", "shortest_distances_Å": {"its H to the face's H": 2.25}, "binding_energy_eV": {"r²SCAN+rVV10": -0.48, "rev-vdW-DF2": -0.5, "optB88-vdW": -0.71, "HSE06-D3(BJ)": -0.63, "ωB97M-V": -0.6, "spread": "0.23 eV (48%)"}, "vibrations": "calculated", "desorption": {"log10_rate_constant_per_second": {"r²SCAN+rVV10": ["at once", "at once", "at once"], "rev-vdW-DF2": ["at once", "at once", "at once"], "optB88-vdW": [12.1, "at once", "at once"], "HSE06-D3(BJ)": [12.8, "at once", "at once"], "ωB97M-V": ["at once", "at once", "at once"]}}}, "fastest_reaction_by_r²SCAN+rVV10_at_400_C": {"equation": "Si–H* + Si(nPr)(OMe)₃ → Si–OMe* + SiH(nPr)(OMe)₂", "sort": "a swap of its OMe for the hydrogen of the face's Si–H", "lengths_at_its_top_Å": {"Si–H, parting": 1.68, "Si–O, forming": 1.84, "Si–H, forming": 1.78}, "reaction_energy_with_the_by_product_in_the_gas_eV": {"r²SCAN+rVV10": 0.34, "rev-vdW-DF2": 0.27, "optB88-vdW": 0.24, "HSE06-D3(BJ)": 0.31, "ωB97M-V": 0.32, "spread": "0.10 eV (29%)"}, "desorption_barrier_of_the_by_product_eV": {"r²SCAN+rVV10": 0.42, "rev-vdW-DF2": 0.4, "optB88-vdW": 0.58, "HSE06-D3(BJ)": 0.51, "ωB97M-V": 0.52, "spread": "0.18 eV (43%)"}, "vibrations": "calculated", "log10_prefactor_per_second_at_400_C": 9.6}, "other_reactions": [{"equation": "Si(nPr)(OMe)₃ → Si(nPr)(OMe)₂* + OMe*, opening one of the face's Si–Si bonds", "r²SCAN+rVV10": {"reaction_energy_eV": 0.07}, "notes_on_the_results": {"doubts": ["At 400 °C its product mostly falls back."]}}]}, "HfO₂": {"whole_molecule": {"held_by": "1 bond between its O and the face's Hf and 1 hydrogen bond between its O and the face's H", "shortest_distances_Å": {"its O to the face's Hf": 2.37, "its O to the face's H": 1.99}, "bader_charge_of_the_bound_molecule_e": 0.01, "binding_energy_eV": {"r²SCAN+rVV10": -1.54, "rev-vdW-DF2": -1.2, "optB88-vdW": -1.58, "HSE06-D3(BJ)": -1.63, "ωB97M-V": -1.67, "spread": "0.47 eV (31%)"}, "vibrations": "calculated", "desorption": {"log10_prefactor_per_second_at_400_C": 20.4, "log10_rate_constant_per_second": {"r²SCAN+rVV10": [7.0, 10.0, 11.9], "rev-vdW-DF2": [10.3, 12.6, "at once"], "optB88-vdW": [6.7, 9.8, 11.7], "HSE06-D3(BJ)": [6.2, 9.4, 11.4], "ωB97M-V": [5.7, 9.1, 11.1], "spread": [3.5, null]}}}, "fastest_reaction_by_r²SCAN+rVV10_at_400_C": {"equation": "O–H* + Si(nPr)(OMe)₃ → O–Si(nPr)(OMe)₂* + MeOH", "sort": "exchange of its OMe with the face's O–H", "lengths_at_its_top_Å": {"O–H, parting": 1.24, "Si–O, parting": 1.88, "H–O, forming": 1.19, "Si–O, forming": 1.64}, "reaction_energy_with_the_by_product_in_the_gas_eV": {"r²SCAN+rVV10": -0.8, "rev-vdW-DF2": -0.69, "optB88-vdW": -0.84, "HSE06-D3(BJ)": -0.94, "ωB97M-V": -0.83, "spread": "0.25 eV (31%)"}, "the_same_with_the_product_settled_to_a_lower_form_which_the_rates_do_not_use_eV": {"r²SCAN+rVV10": -1.09, "rev-vdW-DF2": -0.87, "optB88-vdW": -1.13, "HSE06-D3(BJ)": -1.22, "ωB97M-V": -1.2, "spread": "0.35 eV (32%)"}, "desorption_barrier_of_the_by_product_eV": {"r²SCAN+rVV10": 1.14, "rev-vdW-DF2": 1.02, "optB88-vdW": 1.12, "HSE06-D3(BJ)": 1.05, "ωB97M-V": 1.12, "spread": "0.12 eV (11%)"}, "vibrations": "calculated", "log10_prefactor_per_second_at_400_C": 10.8}, "other_reactions": [{"equation": "Si(nPr)(OMe)₃ → Si(nPr)(OMe)₂* + OMe*, with further changes of bonds", "r²SCAN+rVV10": {"reaction_energy_eV": -1.93}, "notes_on_the_results": {"doubts": ["At 400 °C its product mostly falls back.", "Bonds other than its own changed too, and the energies include that.", "A path with a saddle 0.19 eV lower was passed over, for its poorer product or its other stages."]}}]}}, "inhibitor_layers": {"H-terminated Si": {"no_layer": "No layer was built, since by r²SCAN+rVV10 the whole molecule leaves within a second even at 100 °C, and no reaction that was found would leave a lasting product within an hour at 1 kPa and up to 400 °C."}, "HfO₂": {"form": "a layer of SiC₅H₁₃O₂ from Si(nPr)(OMe)₃, held by Si–O bonds, in place of some of the face's H (Si(nPr)(OMe)₃ + H* → SiC₅H₁₃O₂* + CH₄O)", "molecules_in_the_cell": 3, "molecules_per_nm2": 2.5, "bonds_to_the_face": {"Si–O": {"for_each_molecule": 1.0, "mean_Å": 1.61}, "O–Hf": {"for_each_molecule": 0.7, "mean_Å": 2.52}}, "hydrogen_bonds": {"the face's O–H to its O": {"for_each_molecule": 0.7, "mean_Å": 1.82}}, "share_of_the_face_hidden_from_above": 0.96, "widest_opening_from_above_Å": 1.4, "widest_opening_with_one_missing_Å": 4.1, "face's_protons_left_in_the_cell": {"O–H": 5}, "energy_of_adding_the_first_eV": {"r²SCAN+rVV10": -1.0, "rev-vdW-DF2": -0.85, "optB88-vdW": -1.1, "HSE06-D3(BJ)": -1.19, "ωB97M-V": -1.07, "spread": "0.34 eV (34%)"}, "loss_by_heat": {"equation": "C₅H₁₃O₃Si* + H* → C₅H₁₄O₃Si", "doubts": ["Some of these results are doubtful; see the notes after them."], "reaction_energy_with_the_by_product_in_the_gas_eV": {"r²SCAN+rVV10": 2.25, "rev-vdW-DF2": 1.91, "optB88-vdW": 2.3, "HSE06-D3(BJ)": 2.2, "ωB97M-V": 2.36, "spread": "0.45 eV (20%)"}, "vibrations": "calculated", "log10_rate_per_molecule_per_second": {"r²SCAN+rVV10": [1.1, 5.6, 7.6], "rev-vdW-DF2": [4.3, 7.2, 8.5], "optB88-vdW": [0.5, 5.3, 7.9], "HSE06-D3(BJ)": [1.6, 5.9, 7.8], "ωB97M-V": [0.0, 4.7, 6.8], "spread": [4.3, 2.5, 1.7]}, "notes_on_the_results": {"doubts": ["A stretch of its way has no located saddle, and a higher one may lie there.", "The layer is crowded, in that its weakest molecule gains 0.5 eV less than a lone one in r²SCAN+rVV10. Any one molecule's loss can relieve that, so a fast loss may only thin the layer."]}}, "loss_by_H₂": {"equation": "C₅H₁₃O₃Si* + H₂ → C₅H₁₄O₃Si + H*", "doubts": ["Its top is the highest structure on the lowest way through all that DFT's search calculated, and may be no true saddle.", "Some of these results are doubtful; see the notes after them."], "reaction_energy_with_the_by_product_in_the_gas_eV": {"r²SCAN+rVV10": 2.75, "rev-vdW-DF2": 2.48, "optB88-vdW": 2.9, "HSE06-D3(BJ)": 2.59, "ωB97M-V": 2.76, "spread": "0.42 eV (15%)"}, "vibrations": "calculated and estimated", "log10_rate_per_molecule_per_second": {"r²SCAN+rVV10": [-14.3, -8.8, -6.2], "rev-vdW-DF2": [-12.3, -8.6, -6.3], "optB88-vdW": [-15.7, -9.7, -6.7], "HSE06-D3(BJ)": [-12.8, -8.1, -5.9], "ωB97M-V": [-14.5, -9.4, -6.9], "spread": [3.4, 1.6, 1.0]}, "notes_on_the_results": {"doubts": ["An approximate top stands in for its transition state, so its rate is rough.", "Its top has no imaginary vibration among the atoms that were moved, so it's very flat, or needs more of the face to move.", "The layer is crowded, in that its weakest molecule gains 0.5 eV less than a lone one in r²SCAN+rVV10. Any one molecule's loss can relieve that, so a fast loss may only thin the layer."]}}}}, "precursor_on_a_full_layer": {"HfO₂": {"note": "These take the layer as given, though r²SCAN+rVV10 doesn't show it to stay at 250 or 400 or 550 °C.", "doubts": ["Some of these results are doubtful; see the notes after them."], "not_searched": ["The clean face's reaction O–H* + MoO₂Cl₂ → O–MoOCl₂(OH)* wasn't searched here."], "whole_molecule": {"held_by": "no bond or hydrogen bond, going by distances", "shortest_distances_Å": {"its Mo to an inhibitor's H": 2.92}, "height_of_its_Mo_above_the_undisturbed_layer's_highest_heavy_atom_Å": 0.9, "bader_charge_of_the_bound_molecule_e": -0.02, "binding_energy_eV": {"r²SCAN+rVV10": -0.39, "rev-vdW-DF2": -0.34, "optB88-vdW": -0.52, "HSE06-D3(BJ)": -0.49, "spread": "0.18 eV (46%)"}, "vibrations": "estimated", "desorption": {"log10_rate_constant_per_second": {"r²SCAN+rVV10": ["at once", "at once", "at once"], "rev-vdW-DF2": ["at once", "at once", "at once"], "optB88-vdW": [12.8, "at once", "at once"], "HSE06-D3(BJ)": ["at once", "at once", "at once"]}}}, "other_reactions": [{"equation": "O–[C₅H₁₃O₂Si]* + MoO₂Cl₂ → O–MoOCl₂(O[C₅H₁₃O₂Si])*, where the inhibitor's group is in square brackets", "doubts": ["Some of these results are doubtful; see the notes after them."], "notes_on_the_results": {"doubts": ["At 400 °C its product mostly falls back.", "Its saddle wasn't followed down to the reactants and the products.", "Other bonds changed too, or an inhibitor was pushed up, and the energies include that."]}}], "notes_on_the_results": {"doubts": ["D3's coefficients for Mo switch near these structures, by a step of about 0.14 eV for each such atom, so HSE06-D3(BJ)'s values are less sure."]}}}, "precursor_on_a_layer_with_one_molecule_missing": {"HfO₂": {"note": "These take the layer as given, though r²SCAN+rVV10 doesn't show it to stay at 250 or 400 or 550 °C.", "doubts": ["Some of these results are doubtful; see the notes after them."], "not_searched": ["The clean face's reaction O–H* + MoO₂Cl₂ → O–MoOCl₂(OH)* wasn't searched here."], "whole_molecule": {"held_by": "bonding of its Mo to the face's O, bonding of its O to the face's Hf and hydrogen bonding of its Cl to the face's H", "shortest_distances_Å": {"its Cl to the face's H": 2.51, "its O to the face's Hf": 2.29, "its Mo to the face's O": 2.01}, "height_of_its_Mo_above_the_undisturbed_layer's_highest_heavy_atom_Å": -2.4, "bader_charge_of_the_bound_molecule_e": -0.24, "binding_energy_eV": {"r²SCAN+rVV10": -1.52, "rev-vdW-DF2": -1.27, "optB88-vdW": -1.56, "HSE06-D3(BJ)": -1.64, "ωB97M-V": -1.52, "spread": "0.37 eV (24%)"}, "vibrations": "estimated", "desorption": {"log10_prefactor_per_second_at_400_C": 17.2, "log10_rate_constant_per_second": {"r²SCAN+rVV10": [2.5, 5.8, 7.9], "rev-vdW-DF2": [5.0, 7.7, 9.4], "optB88-vdW": [2.1, 5.5, 7.6], "HSE06-D3(BJ)": [1.3, 4.9, 7.1], "ωB97M-V": [2.5, 5.8, 7.9], "spread": [3.7, 2.8, 2.3]}}}, "other_reactions": [{"equation": "O–[C₅H₁₃O₂Si]* + MoO₂Cl₂ → O–MoO₂Cl* + [C₅H₁₃O₂Si]Cl*, where the inhibitor's group is in square brackets", "doubts": ["Some of these results are doubtful; see the notes after them."], "r²SCAN+rVV10": {"reaction_energy_eV": -0.91}, "notes_on_the_results": {"doubts": ["At 400 °C its product mostly falls back.", "Other bonds changed too, or an inhibitor was pushed up, and the energies include that."]}}], "notes_on_the_results": {"doubts": ["Other bonds changed too, or an inhibitor was pushed up, and the energies include that.", "D3's coefficients for Mo switch near these structures, by a step of about 0.13 eV for each such atom, so HSE06-D3(BJ)'s values are less sure."]}}}, "comparison": {"about": "These are calculated steps on ideal slabs, and no forecast of whether or where a film grows, even where the methods agree. A rule that we built on such steps called 22 of 50 published cases of selective deposition rightly (44%), where always saying “no selectivity” gets 25. What follows comes from the same states as the rates above. The precursor's uptake is how often an empty site gains it for at least a second. Where the bound molecule stays that long, every collision is assumed to count, less any that a calculated saddle before that state turns back. Otherwise it's the collisions times the chance of its likeliest reaction that leaves its central atom there. It has a range where a product can fall back or carry that atom off, or where the whole molecule, if it ignored its neighbours, would fill most sites but leaves within a second, as the further step that uses that state up takes a second or no time. Where r²SCAN+rVV10 has a by-product leave within that second, its calculated exit is the further step, and gives no range. By our own criterion the inhibitor stays where a lone molecule takes the layer's form within 100 s at 100 Pa, and then can't return to the gas within a second. A form that loses an H to a metal, or an acidic one to a bare metallic nitride's N or a metal's adsorbed O (whose hop to the metal is assumed), stays instead unless it's over 0.2 eV uphill in free energy, with that H adsorbed or gone as H₂ at 0.1 Pa, and always where we lack the H's energy. The layer is then taken to be complete, unless heat removes one of its molecules, or takes one over the top of a scission on a metal (other than a β hydrogen's), within a second, which may only thin it, and the precursor then has no rate. Nor has it where a form that wouldn't last crosses such a top, or loses one of two fragments other than H, sooner than it returns to the gas. Otherwise, where no form stays the surface is taken to be clean, though a few molecules may still break there, and where only another form does, whose layer wasn't calculated, the precursor has no rate. A layer is full by our own cut-off on what a further molecule gains, and a missing molecule's site is as it was before the inhibitor came. Further bonds, cross-links and reactions of a molecule's leftover ligands are left out, and only a few sorts of loss were searched. A form that has given off a by-product is assumed not to return, though on a hydroxylated oxide it might, by taking a neighbouring OH's proton.", "the_inhibitor's_fate": {"H-terminated Si": {"r²SCAN+rVV10": ["reacts too slowly to stay", "reacts too slowly to stay", "reacts too slowly to stay"], "rev-vdW-DF2": ["reacts too slowly to stay", "reacts too slowly to stay", "reacts too slowly to stay"], "optB88-vdW": ["reacts too slowly to stay", "reacts too slowly to stay", "reacts too slowly to stay"], "HSE06-D3(BJ)": ["reacts too slowly to stay", "reacts too slowly to stay", "reacts too slowly to stay"], "ωB97M-V": ["reacts too slowly to stay", "reacts too slowly to stay", "reacts too slowly to stay"]}, "HfO₂": {"r²SCAN+rVV10": ["thins or decomposes", "thins or decomposes", "thins or decomposes"], "rev-vdW-DF2": ["thins or decomposes", "thins or decomposes", "thins or decomposes"], "optB88-vdW": ["thins or decomposes", "thins or decomposes", "thins or decomposes"], "HSE06-D3(BJ)": ["thins or decomposes", "thins or decomposes", "thins or decomposes"], "ωB97M-V": ["stays", "thins or decomposes", "thins or decomposes"]}}, "log10_of_the_precursor's_uptake_on_H-terminated Si_over_that_on_HfO₂": {"without the inhibitor": {"r²SCAN+rVV10": ["-10.8 to -7.9", "-9.2 to -7.1", "-8.1 to -6.5"], "rev-vdW-DF2": ["-11.4 to -7.9", "-9.7 to -7.1", "-8.4 to -6.5"], "optB88-vdW": ["-10.2 to -7.0", "-8.7 to -6.4", "-7.7 to -6.0"], "HSE06-D3(BJ)": ["-8.7 to -6.0", "-7.6 to -5.7", "-6.8 to -5.4"], "spread": [2.7, 2.1, 1.6]}}, "at_400_C": {"the inhibitor": "By r²SCAN+rVV10, on H-terminated Si the inhibitor reacts too slowly to stay, and on HfO₂ it thins or decomposes. On HfO₂ heat removes a better-held molecule of the layer in very roughly 10^-6 s (C₅H₁₃O₃Si* + H* → C₅H₁₄O₃Si, +2.2 eV). What that leaves can differ from the calculated gap.", "without the inhibitor": "By r²SCAN+rVV10, on H-terminated Si the precursor is taken up by reacting (Si–H* + MoO₂Cl₂ → Si–MoO₂Cl* + HCl, with one of its O inserted into a bond of the face), at about 10^-5 s⁻¹, or at about 10^-3 s⁻¹ if the product of another path (Si–H* + MoO₂Cl₂ → Si–(MoO₂Cl₂·H)*), which can fall back, is used up at once. On H-terminated Si that reaction may have an easier way than the one that is given, so the rate may be too low. On H-terminated Si every H is taken to stay, but some may leave as H₂ at this temperature, and the uptake at the freed atoms, which is left out, could be far faster and so overturn any lead of the other face's. On H-terminated Si a reaction whose path wasn't found could be faster. On HfO₂ the precursor is taken up by reacting (O–H* + MoO₂Cl₂ → O–MoO₂Cl* + HCl), at very roughly 10^4 s⁻¹. On HfO₂ the top is approximate, so the rate is rough. Its calculated uptake is at least tenfold faster on HfO₂ by all 4 methods."}}}